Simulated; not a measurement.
{"formula": "NbFeB2", "space_group": "Pnma", "property": "plasma frequency and Fermi velocity", "method": {"name": "r²SCAN", "program": "The DFT code and BoltzTraP2 26.3.1", "known_error": "In our tests on 28 metals, its plasma frequencies missed the measured ones by 13% in the median and were mostly too high, most of all in the magnets Fe and FeSn, at 1.7 and 2.6 times the measured."}, "notes": ["BoltzTraP2 interpolated the bands from 7414 irreducible k-points. The sums over the Fermi surface are at 300 K, without spin–orbit coupling. The plasma frequency is Drude's, unscreened. All electrons are taken to have one mean free path λ, which isn't calculated. Correlations that make electrons heavier are left out.", "These are the figures of the magnetic order that is given, and can change much with that order.", "The remaining notes are on the crystal's structure and ground state.", "r²SCAN puts the magnetic metals Cr, Fe and Co too low in energy beside many of their compounds, so one that has been made can seem unstable, most of all where that element is among its competing phases.", "r²SCAN can give a metal moments that are too large, or that the real one lacks, and can choose the wrong order."], "structure": {"cell": {"a": 6.159, "b": 3.077, "c": 8.272}, "sites": [["Nb", "4c", 0.1352, 0.25, 0.1345], ["Fe", "4c", 0.4911, 0.25, 0.891], ["B", "4c", 0.165, 0.25, 0.8308], ["B", "4c", 0.2493, 0.25, 0.4231]], "relaxed_in": "r²SCAN", "starting_structure": "a calculated one, made by putting other elements into a structure from the Materials Project or the Crystallography Open Database and relaxing it with the learned potential PET-OMat"}, "values": {"plasma_frequency_eV": 2.35, "rms_fermi_velocity_1e5_m_per_s": 3.18, "resistivity_times_mean_free_path_1e-16_ohm_m2": 30.0, "lowest_plasma_frequency_eV": 2.23, "highest_plasma_frequency_eV": 2.5, "resistivity_times_mean_free_path_along_best_axis_1e-16_ohm_m2": 27.3, "resistivity_times_mean_free_path_along_worst_axis_1e-16_ohm_m2": 33.8}, "ground_state": {"method": "r²SCAN", "program": "dft", "energy_above_hull_meV_per_atom": 12, "magnetic_order": "antiferromagnetic"}, "notes_on_the_results": {"notes": ["The plasma frequency is 2.50 eV along c, 2.31 along a and 2.23 along b, with a root mean square of 2.35. On their own k-mesh, these sums have 0.20 states per eV and atom at the Fermi level.", "The resistivity times λ is 27.3 × 10⁻¹⁶ Ω m² along c, 29.8 along a and 33.8 along b, with a harmonic mean of 30.0."]}, "run_times": {"this_property": ["r²SCAN single point with band energies, 25 runs (16 atoms, 560 k-points, spin-polarised): from 32 s (bands at 349 k-points) to 47 s (bands at 618 k-points) on 16 vCPUs (AMD EPYC), summing to 16 min.", "BoltzTraP2, band interpolation and Boltzmann transport, 4 runs (16 atoms): from 6 s (12 bands, 126 irreducible k-points) to 53 s (14 bands, 2,573 irreducible k-points) on 4 vCPUs (AMD EPYC), summing to 76 s.", "BoltzTraP2, band interpolation and Boltzmann transport (16 atoms, 14 bands, 7,414 irreducible k-points): 2.1 min on 32 vCPUs (Intel Xeon).", "Together these used 5.6 vCPU-hours."]}}